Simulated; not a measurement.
{"formula": "RbCdScCl6", "space_group": "P-31c", "property": "orbital make-up of the electronic states", "method": {"name": "r²SCAN+rVV10, with Löwdin's projections of the states", "program": "our DFT code", "known_error": "In our tests on 61 crystals, our DFT code and VASP agreed within 0.05 eV on a centre and 1 point on a share nine times in ten, but another choice of orbitals often changes a share by 10 to 60% of itself, and typically moves a centre by 0.1 eV, or by 0.3 for an early metal's d and 0.7 for a metal's p."}, "notes": ["Our DFT code projects the states on free atoms' orbitals, made orthogonal by Löwdin's method, and our own script averages over energy, so counts and shares are approximate.", "A shell's centre is the mean energy of the middle 80% of its filled states, over all its element's atoms, and its marks are the means around their 10% and 90% points. Its count includes its share of the bonds, so a formally empty shell has one too.", "In our tests against measurement (in arXiv:1505.05245 and arXiv:2007.11150), r²SCAN put the d states of Zn and Cd 1.6 to 3.2 eV too high.", "Energies are from the valence-band top, and states are counted down to −17 eV. A shell may have gaps between its marks, so its centre is a mean and needn't be a level. Weight in a distant band can pull a mark far out, and the centre too.", "The shares of the highest filled and the lowest empty state are means over any states that are degenerate with them. Those within 0.3 eV can differ, since a flatter band nearby can outweigh that state.", "The rest of the states lies in shells that aren't named, such as most elements' outer s, or in no orbital, as between the atoms. Most metals' empty p shells aren't projected on, so their neighbours' counts and shares take in part of that weight.", "The d shell of Sc is wide enough to take in part of the neighbours' states, so its weight in the filled states can be too high.", "These states are calculated without spin–orbit coupling, which would split Rb 4p.", "The remaining notes are on the crystal's structure and ground state.", "The gap of a halide in r²SCAN+rVV10 is typically 25 to 35% too narrow, by our tests."], "structure": {"cell": {"a": 6.667, "c": 14.105}, "sites": [["Rb", "2b", 0, 0, 0], ["Cd", "2c", "1/3", "2/3", 0.25], ["Sc", "2d", "2/3", "1/3", 0.25], ["Cl", "12i", 0.0148, 0.3805, 0.6463]], "relaxed_in": "r²SCAN+rVV10", "starting_structure": "a calculated one from the Alexandria database"}, "values": {"filled_shells": {"Rb 4p": {"electrons_per_atom": 6.0, "centre_eV": -8.22, "lower_mark_eV": -8.3, "upper_mark_eV": -8.2}, "Cd 4d": {"electrons_per_atom": 10.0, "centre_eV": -6.23, "lower_mark_eV": -6.3, "upper_mark_eV": -5.7}, "Sc 3d": {"electrons_per_atom": 1.5, "centre_eV": null, "lower_mark_eV": null, "upper_mark_eV": -1.0}, "Cl 3p": {"electrons_per_atom": 5.6, "centre_eV": -1.22, "lower_mark_eV": -2.5, "upper_mark_eV": -0.2}}, "shares_within_0.3_eV_of_the_valence_band_top_percent": {"Cl 3p": 95, "Cd 4d": 4, "the rest": 1}, "shares_within_0.3_eV_of_the_conduction_band_bottom_percent": {"Sc 3d": 79, "Cl 3p": 7, "the rest": 14}, "shares_of_the_highest_filled_state_percent": {"Cl 3p": 95, "Cd 4d": 4, "the rest": 1}, "shares_of_the_lowest_empty_state_percent": {"Sc 3d": 74, "Cl 3p": 4, "the rest": 22}}, "ground_state": {"method": "r²SCAN+rVV10", "program": "our DFT code", "energy_above_hull_meV_per_atom": 25, "magnetic_order": "none"}, "notes_on_the_results": {"notes": ["Part of Sc 3d lies far down, among the s bands, which pull its lower mark down to −10.9 eV, and can pull its centre too, which comes out at −2.40 eV, so neither is given as a value.", "The highest energy at which Rb 4p holds most of the states is −8.17 eV, and the next band begins 1.80 eV above that."]}, "run_times": {"this_property": ["Our DFT code, r²SCAN+rVV10 single point with density of states (18 atoms, 75 k-points, 400-point k-mesh for the density of states): 35 s on 16 vCPUs (Intel Xeon)."]}}